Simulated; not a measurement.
{"formula": "CrRh2Te4", "space_group": "C2/m", "property": "Raman spectrum", "method": {"name": "harmonic modes at Γ, from force constants by displacements in r²SCAN", "program": "The DFT code, with our own scripts for the modes and their symmetries", "known_error": "In our tests on 8 metals, half of 23 measured Raman lines were met within 2.1%, but three were 13 to 15% off."}, "notes": ["Only a few kinds of bond are examined in naming a mode's motion, so it may also stretch others.", "The lines' areas aren't calculated.", "Scattering by magnons is left out.", "The k-points can move a metal's low modes far: in our tests a denser mesh raised one by half in one metal, and made a large imaginary one real in another.", "The values leave out spin–orbit coupling.", "The remaining notes are on the crystal's structure and ground state.", "A non-collinear magnetic order, of which none was calculated, may be lower.", "r²SCAN can give a metal moments that are too large, or that the real one lacks, and can choose the wrong order."], "caution": "Some of these results are doubtful; see the notes after them.", "structure": {"cell": {"a": 13.431, "b": 4.037, "c": 7.032, "beta": 120.96}, "sites": [["Cr", "2a", 0, 0, 0], ["Rh", "4i", 0.2529, 0, 0.2632], ["Te", "4i", 0.1334, 0, 0.4688], ["Te", "4i", 0.3666, 0, 0.0343]], "relaxed_in": "r²SCAN", "starting_structure": "a calculated one from the Materials Project"}, "values": {"lines_allowed_by_symmetry": 9, "strongest_line_cm-1": null, "strongest_line_percent_of_area": null, "strongest_line_efficiency_1e-9_per_cm_per_sr": null, "total_efficiency_1e-9_per_cm_per_sr": null, "lines": [{"frequency_cm-1": 74, "symmetry": "Ag", "kinetic_energy_and_motion": "Te 76%, Rh 24%"}, {"frequency_cm-1": 84, "symmetry": "Bg", "kinetic_energy_and_motion": "Te 67%, Rh 33%"}, {"frequency_cm-1": 118, "symmetry": "Ag", "kinetic_energy_and_motion": "Te 80%, Rh 20%"}, {"frequency_cm-1": 129, "symmetry": "Bg", "kinetic_energy_and_motion": "Te 99%"}, {"frequency_cm-1": 131, "symmetry": "Ag", "kinetic_energy_and_motion": "Te 90%"}, {"frequency_cm-1": 144, "symmetry": "Ag", "kinetic_energy_and_motion": "Te 95%"}, {"frequency_cm-1": 179, "symmetry": "Ag", "kinetic_energy_and_motion": "Rh 90%; stretches Rh–Te"}, {"frequency_cm-1": 184, "symmetry": "Bg", "kinetic_energy_and_motion": "Rh 66%, Te 34%; stretches Rh–Te"}, {"frequency_cm-1": 185, "symmetry": "Ag", "kinetic_energy_and_motion": "Rh 52%, Te 48%; stretches Rh–Te"}], "optical_modes_by_where_symmetry_allows_them": {"Raman": "6Ag + 3Bg", "infrared": "3Au + 6Bu"}}, "ground_state": {"method": "r²SCAN", "program": "dft", "energy_above_hull_meV_per_atom": 12, "magnetic_order": "antiferromagnetic"}, "notes_on_the_results": {"notes": ["In r²SCAN the crystal has no gap, so any laser would be in resonance.", "A separate calculation of its harmonic spectrum, by frozen waves, found no imaginary mode at its own wavevectors."]}, "run_times": {"this_property": ["r²SCAN finite-difference Γ-point phonons with their ground state (14 atoms, 288 k-points, spin-polarised): 27 min on 16 vCPUs (AMD EPYC)."]}}